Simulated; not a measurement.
{"formula": "RuO2", "space_group": "P4_2/mnm", "property": "dilute substitutional solute", "of": {"solute": "Si"}, "method": {"name": "r²SCAN supercell, relaxed in a fixed cell and corrected for its strain", "program": "dft", "known_error": "In pure non-magnetic metals, plain r²SCAN missed 22 measured heats of solution by 0.13 eV on average and up to 0.5, 32 changes of volume by 0.6 Å³ and up to 3.8, with transition metals' the worst, and 18 bindings with a vacancy by 0.07 eV and up to 0.2, and all three heats at saturation were 0.3 to 0.7 eV too high; no compound was checked; no magnet was checked in this functional."}, "notes": ["One atom of Si took the place of one of Ru or O in an antiferromagnetic supercell of 72 atoms that repeats every 9.3 Å, and the atoms were relaxed in the fixed cell. Each of two unlike sites was calculated.", "No site between the atoms was calculated. Each relaxation kept its starting symmetry, so a lower form with less would have been missed. Zero-point motion and the entropy of vibrations are left out.", "The remaining notes are on the crystal's structure and ground state.", "Without a U, r²SCAN can turn an insulating oxide or halide with moments into a metal.", "r²SCAN can give a metal moments that are too large, or that the real one lacks, and can choose the wrong order."], "caution": "The crystal's structure or ground state is in some doubt; see the notes after the results.", "values": {"replaces": "Ru", "heat_of_solution_from_its_element_eV": -5.57, "chemical_potential_of_the_replaced_atom_for_that_heat_from_its_element_eV": -1.38, "heat_of_solution_at_saturation_eV": 1.3, "change_of_volume_Å3_per_solute_atom": -8.1}, "structure": {"cell": {"a": 4.497, "c": 3.111}, "sites": [["Ru", "2a", 0, 0, 0], ["O", "4f", 0.3045, 0.3045, 0]], "relaxed_in": "r²SCAN", "starting_structure": "a measured one from the Crystallography Open Database"}, "ground_state": {"method": "r²SCAN", "program": "dft", "energy_above_hull_meV_per_atom": 0, "magnetic_order": "antiferromagnetic"}, "notes_on_the_results": {"notes": ["Its heat of solution on Ru is −5.57 eV, counted from Si (space group Fd-3m), so dissolving it gives off heat. That is for the growth of the host that favours the solute most, with a chemical potential, counted from the element at 0 K, of −1.38 eV for Ru, in equilibrium with O₂ gas at 1000 K and 1 bar. It would be −0.14 eV on O, in the growth that favours each. At saturation the heat on Ru is 1.30 eV, with chemical potentials, counted from the elements at 0 K, of −5.48 eV for Si and 0.00 eV for Ru, in equilibrium with solid SiO₂ from the Materials Project. The higher that is, the less dissolves.", "Relaxing moves the nearest atoms: 6 O by 0.15 Å inwards on average. By the cell's stress and the host's bulk modulus, each atom of Si would shrink the crystal by 8.1 Å³, or 78% of a mean atom's volume. For the fixed cell's strain, 0.05 eV has been taken off its energy there. For so large a misfit, larger cells changed the heats by up to 0.2 eV in our tests. The Si has next to no moment.", "The remaining notes are on the crystal's structure and ground state.", "The ground state leaves out spin–orbit coupling, which is strong on Ru, and can change or remove the moments, and with them the order and any gap."]}, "run_times": {"this_property": ["Choice of a supercell: 2 s on 16 vCPUs (AMD EPYC).", "r²SCAN single point, 4 runs (spin-polarised): from 39 s (6 atoms, 2,520 k-points) to 6.2 min (72 atoms, 210 k-points) on 16 vCPUs, summing to 8.7 min.", "r²SCAN single point (72 atoms, 210 k-points, spin-polarised): 8.5 min on 32 vCPUs (AMD EPYC).", "r²SCAN relaxation in a fixed cell, 4 runs (72 atoms, 3×3×3 k-mesh, spin-polarised): from 96 s (5 steps) to 8.0 min (17 steps) on 16 vCPUs (AMD EPYC), summing to 15 min.", "Together these used 11 vCPU-hours.", "Its runs, timed or not, include those on the perfect crystal, but not any shared ones behind its elements' energies and its competing phases."]}}